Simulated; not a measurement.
{"material": "amorphous SiO₂/largely crystalline HfO₂ with an oxide layer of Pr", "family": "dipole layers between amorphous silica and largely crystalline hafnia", "design": {"dopant": "Pr", "codopant": null, "share": 50}, "added_cations_1e14_per_cm2": {"Pr": 7.26}, "method": "Learned potentials made this structure. NEP89 quenched the two films, and PET-MAD relaxed them, and then, with every mass set to 25 u, melted the middle of the stack at 5000 K, held it at 3200 K for 4.5 ps, cooled it to 1400 K in 9 ps and then to 100 K, and relaxed it. r²SCAN in our DFT code at 500 eV (PAW, Γ point, dipole correction) then relaxed it for up to 12 steps, towards 0.12 eV/Å. Atoms tagged 0 stayed where the potentials put them, and those tagged 2 moved as one body. The undoped stacks' and crystalline oxides' values were calculated beforehand in our DFT code, with the same PAW files. A threshold shift is the vacuum step of a blank, which is the same stack with a layer of HfO₂, less this stack's. The learned potential is poor for open 4f shells, so it melted La in place of Pr, and only the DFT relaxation tells the two apart. There Pr is trivalent, with its 4f electrons held in the core, so their levels are left out of the gap.", "check_against_measurements": "This method missed its check: for six elements, differences between mean shifts were 0.32 V off, where 0.25 was allowed and predicting no change gives 0.44. That supports a large change's direction, and not its size. The other quantities are unchecked. No measured shift was compared for Pr.", "limits": "There is no silicon channel, gate metal or fixed charge, and the layer was put at the interface by hand. The potentials have no explicit long-range electrostatics. PET-MAD's energies favour large dipoles more than r²SCAN's do, so it probably exaggerates differences between layers. The slab's free faces can set its gap. The melt's height is fixed by an assumed volume for each oxide, which the added thickness mostly repeats.", "note": "This is one small glass. Its step scatters from glass to glass by 0.6 to 1.2 V, depending on the layer, so only the mean of many is a prediction. A state's shares are as our DFT code divides it among the atoms, and another division would give other shares.", "caution": "Some of these results are doubtful; see the notes after them.", "zero_of_the_shifts": "The blank only adds HfO₂ to HfO₂, which should shift nothing, yet its vacuum step lies 0.26 ± 0.05 V from that of the stack with no layer, for an unknown cause. So the zero of these shifts is unsure by about that much, and those from the blank were mostly more negative than the measured ones.", "threshold_shift_of_all_cells_V": {"mean": -0.682, "standard_error": 0.071, "cells": 128, "mean_from_the_stack_with_no_layer": -0.417}, "r2SCAN": {"vacuum_step_hafnia_less_silica_eV": 0.604, "slab_gap_eV": 3.591, "highest_filled_state_shares": {"Si": 0.0, "O": 0.96, "Hf": 0.04, "Pr": 0.0}, "lowest_empty_state_shares": {"Si": 0.31, "O": 0.67, "Hf": 0.01, "Pr": 0.01}, "threshold_shift_V": -1.852, "largest_force_left_eV_per_angstrom": 0.104, "dopants": {"Pr": {"effective_coordination_number": 5.36, "oxygen_bond_angstrom": 2.414, "share_of_its_oxygens_on_Si": 0.32, "share_of_its_oxygens_on_Hf": 0.79}}, "Si_O_Si_bridges": 40, "oxygens_on_one_Si": 15, "O_O_bonds": 0}, "structure_from_the_learned_potentials": {"cell_angstrom": [10.5, 10.5, 29.0], "elements": "Si O O O O O O Si O Si O O Si O Si Si O O O O O O O Si O Si Si Si O Si O O Si O Si O O O Si Si O O O O O O Si Si O O O O O O Si Si O O O O O Si Si O O O O Si O Si O Si Hf O O Hf O O Hf Hf Hf O O Hf O O Hf O O O O O O Hf Hf O O Hf O O O O O O O O Hf O O Hf O O Hf Hf O O Hf O O O O O O Hf O Hf O O O Hf O O O Hf Hf Hf Hf O O O O O Hf Hf O O O O O O Pr Pr Pr Pr O Pr O Pr O O O Pr Pr O", "tags": "11101010101011101001100101010110001111101001011000011100110100110100000121111222111222112121221211121112111222122122121122212111121221212121222211111111111111111111", "positions_angstrom": [[6.049, 4.949, 11.141], [1.756, 0.214, 13.557], [1.575, 5.382, 9.782], [4.388, 4.452, 5.923], [3.054, 7.05, 11.017], [7.135, 4.186, 5.856], [10.334, 9.046, 14.447], [8.097, 5.47, 6.232], [8.596, 0.244, 10.236], [2.338, 1.19, 5.668], [6.202, 1.43, 9.749], [5.652, 2.505, 7.301], [5.117, 6.207, 8.694], [7.463, 4.802, 10.377], [10.281, 8.097, 13.095], [0.326, 8.301, 8.292], [9.793, 4.599, 10.077], [5.387, 7.601, 7.901], [7.51, 8.94, 6.834], [5.107, 3.6, 10.917], [6.467, 5.375, 12.62], [2.685, 3.723, 7.635], [7.8, 0.941, 7.425], [0.816, 4.088, 10.309], [9.202, 10.196, 5.279], [7.896, 1.673, 10.414], [0.176, 9.542, 5.61], [2.416, 6.73, 9.6], [9.549, 5.746, 5.531], [4.656, 2.082, 10.523], [1.256, 7.468, 12.886], [5.148, 8.707, 5.639], [6.307, 1.23, 8.072], [0.181, 9.492, 7.224], [0.371, 0.16, 14.42], [8.906, 3.113, 16.002], [9.548, 8.442, 9.292], [3.516, 6.204, 8.53], [8.461, 4.384, 9.196], [5.132, 10.328, 5.895], [3.834, 1.973, 14.388], [1.743, 5.409, 5.695], [5.978, 4.854, 8.137], [5.421, 6.2, 10.288], [0.517, 6.892, 7.502], [3.601, 1.982, 9.299], [5.021, 2.327, 15.435], [0.481, 6.482, 5.928], [0.49, 7.967, 5.143], [2.345, 2.781, 5.21], [3.814, 0.568, 5.35], [7.816, 2.198, 11.913], [1.674, 8.139, 9.199], [0.902, 3.851, 11.886], [2.765, 4.144, 6.065], [6.256, 7.944, 6.57], [8.303, 2.735, 9.214], [9.932, 9.048, 11.823], [8.501, 5.274, 7.807], [2.078, 3.85, 16.14], [6.557, 0.323, 5.232], [7.849, 10.387, 6.163], [8.835, 9.131, 10.61], [4.225, 1.182, 11.724], [1.267, 0.123, 5.038], [1.088, 2.736, 9.415], [5.297, 0.058, 7.521], [2.272, 2.344, 8.381], [1.971, 1.234, 7.251], [5.749, 4.013, 6.746], [7.004, 6.656, 5.952], [2.851, 7.289, 12.599], [10.001, 2.275, 23.527], [5.16, 1.178, 16.565], [1.814, 4.003, 20.329], [6.111, 2.231, 19.795], [7.348, 6.029, 18.14], [3.603, 4.024, 23.953], [2.161, 7.523, 22.432], [4.752, 5.772, 23.52], [7.524, 1.041, 13.899], [4.761, 0.716, 19.612], [2.029, 7.516, 20.282], [9.999, 5.774, 23.535], [6.001, 5.773, 21.935], [6.043, 0.522, 23.901], [5.531, 9.43, 19.77], [7.228, 7.708, 20.286], [8.852, 7.526, 23.962], [9.928, 7.921, 19.95], [8.855, 0.531, 23.962], [2.56, 2.34, 18.331], [8.852, 4.023, 23.957], [4.75, 9.27, 23.525], [0.956, 9.277, 19.826], [0.751, 9.268, 21.95], [0.162, 4.524, 14.402], [3.779, 0.055, 13.44], [6.067, 10.321, 13.358], [0.794, 4.026, 23.9], [4.613, 5.908, 18.108], [2.015, 0.469, 20.298], [7.268, 0.276, 20.331], [3.279, 9.271, 22.138], [4.434, 9.005, 17.856], [10.015, 0.265, 19.506], [0.081, 4.106, 16.437], [8.53, 2.276, 22.138], [0.795, 0.524, 23.9], [7.416, 7.525, 22.428], [4.054, 9.77, 15.275], [3.603, 7.522, 23.952], [10.002, 9.274, 23.537], [3.381, 4.171, 17.779], [8.529, 9.277, 22.151], [3.275, 5.773, 22.136], [5.831, 9.598, 16.321], [0.758, 2.273, 21.944], [4.679, 7.559, 20.045], [7.101, 4.14, 20.34], [0.749, 5.777, 21.948], [3.282, 2.272, 22.143], [6.044, 4.029, 23.9], [1.125, 2.259, 19.739], [3.604, 0.521, 23.956], [8.483, 9.223, 19.501], [10.424, 3.125, 18.347], [7.573, 0.09, 15.659], [6.851, 9.413, 18.185], [7.417, 0.526, 22.434], [9.304, 9.118, 17.637], [8.528, 5.776, 22.147], [6.043, 7.519, 23.896], [6.101, 5.936, 19.672], [7.414, 4.026, 22.428], [3.263, 7.381, 18.613], [4.75, 2.273, 23.532], [4.998, 3.627, 18.938], [6.004, 2.279, 21.95], [7.353, 2.223, 18.247], [0.793, 7.525, 23.91], [6.004, 9.269, 21.943], [2.165, 4.022, 22.427], [2.166, 0.522, 22.429], [0.687, 0.632, 15.942], [3.388, 6.025, 13.424], [9.914, 5.789, 17.099], [3.811, 8.591, 12.824], [4.707, 3.763, 16.148], [7.481, 8.476, 11.119], [8.763, 7.598, 16.226], [7.009, 4.09, 17.029], [0.204, 5.735, 19.596], [9.153, 4.573, 12.826], [1.854, 8.889, 18.085], [6.243, 7.84, 12.956], [6.454, 2.558, 14.662], [9.119, 1.053, 17.276], [9.154, 6.956, 13.383], [2.077, 5.728, 18.15], [6.574, 8.005, 15.318], [2.418, 4.011, 13.86], [2.849, 0.305, 17.16], [9.575, 0.966, 13.834]]}, "structure_after_r2SCAN": {"cell_angstrom": [10.5, 10.5, 29.0], "elements": "Si O O O O O O Si O Si O O Si O Si Si O O O O O O O Si O Si Si Si O Si O O Si O Si O O O Si Si O O O O O O Si Si O O O O O O Si Si O O O O O Si Si O O O O Si O Si O Si Hf O O Hf O O Hf Hf Hf O O Hf O O Hf O O O O O O Hf Hf O O Hf O O O O O O O O Hf O O Hf O O Hf Hf O O Hf O O O O O O Hf O Hf O O O Hf O O O Hf Hf Hf Hf O O O O O Hf Hf O O O O O O Pr Pr Pr Pr O Pr O Pr O O O Pr Pr O", "tags": "11101010101011101001100101010110001111101001011000011100110100110100000121111222111222112121221211121112111222122122121122212111121221212121222211111111111111111111", "positions_angstrom": [[6.112, 5.025, 11.13], [1.788, 0.486, 13.233], [1.526, 5.373, 9.633], [4.388, 4.452, 5.923], [2.983, 6.941, 11.016], [7.135, 4.186, 5.856], [10.434, 9.416, 14.342], [8.097, 5.47, 6.232], [8.607, 0.243, 10.101], [2.338, 1.19, 5.668], [6.265, 1.518, 9.7], [5.652, 2.505, 7.301], [5.124, 6.21, 8.701], [7.454, 4.8, 10.299], [10.361, 8.332, 13.098], [0.326, 8.301, 8.292], [9.807, 4.572, 10.145], [5.387, 7.601, 7.901], [7.51, 8.94, 6.834], [5.123, 3.697, 10.899], [6.536, 5.486, 12.588], [2.685, 3.723, 7.635], [7.8, 0.941, 7.425], [0.85, 4.093, 10.311], [9.202, 10.196, 5.279], [7.997, 1.702, 10.292], [0.176, 9.542, 5.61], [2.395, 6.71, 9.564], [9.549, 5.746, 5.531], [4.733, 2.188, 10.435], [1.364, 7.768, 12.876], [5.148, 8.707, 5.639], [6.307, 1.23, 8.072], [0.181, 9.492, 7.224], [0.53, 0.501, 14.253], [9.021, 4.088, 15.374], [9.547, 8.413, 9.275], [3.529, 6.202, 8.517], [8.52, 4.394, 9.201], [5.132, 10.328, 5.895], [3.97, 2.3, 14.044], [1.743, 5.409, 5.695], [5.978, 4.854, 8.137], [5.446, 6.263, 10.283], [0.517, 6.892, 7.502], [3.648, 2.043, 9.245], [5.179, 2.676, 15.063], [0.481, 6.482, 5.928], [0.49, 7.967, 5.143], [2.345, 2.781, 5.21], [3.814, 0.568, 5.35], [7.923, 2.243, 11.768], [1.694, 8.146, 9.169], [1.101, 3.897, 11.862], [2.765, 4.144, 6.065], [6.256, 7.944, 6.57], [8.395, 2.755, 9.1], [9.945, 9.167, 11.759], [8.501, 5.274, 7.807], [2.254, 4.239, 15.858], [6.557, 0.323, 5.232], [7.849, 10.387, 6.163], [8.83, 9.151, 10.57], [4.412, 1.197, 11.572], [1.267, 0.123, 5.038], [1.086, 2.726, 9.404], [5.297, 0.058, 7.521], [2.272, 2.344, 8.381], [1.971, 1.234, 7.251], [5.749, 4.013, 6.746], [7.004, 6.656, 5.952], [2.924, 7.572, 12.508], [10.14, 2.804, 23.137], [5.306, 1.534, 16.196], [1.892, 4.509, 19.945], [6.328, 2.655, 19.365], [7.598, 6.562, 17.74], [3.742, 4.552, 23.563], [2.3, 8.051, 22.042], [4.891, 6.301, 23.129], [7.619, 1.204, 13.668], [4.944, 1.137, 19.154], [2.162, 8.007, 19.897], [10.138, 6.303, 23.145], [6.14, 6.302, 21.544], [6.182, 1.051, 23.511], [5.714, 9.857, 19.403], [7.388, 8.266, 19.913], [8.99, 8.054, 23.572], [10.058, 8.479, 19.59], [8.994, 1.06, 23.571], [2.657, 2.833, 18.019], [8.991, 4.552, 23.567], [4.889, 9.798, 23.135], [1.107, 9.787, 19.424], [0.89, 9.796, 21.56], [0.609, 5.189, 14.148], [3.774, 0.293, 13.281], [6.132, 10.442, 13.384], [0.933, 4.554, 23.51], [4.863, 6.266, 17.874], [2.167, 0.976, 19.884], [7.416, 0.811, 19.935], [3.418, 9.8, 21.748], [4.645, 9.398, 17.546], [10.2, 0.927, 19.132], [0.307, 4.802, 16.122], [8.669, 2.804, 21.748], [0.934, 1.053, 23.51], [7.555, 8.053, 22.038], [4.044, 10.058, 15.084], [3.742, 8.051, 23.562], [10.141, 9.802, 23.147], [3.542, 4.569, 17.418], [8.668, 9.805, 21.76], [3.414, 6.302, 21.746], [5.948, 9.949, 15.967], [0.897, 2.802, 21.554], [4.832, 8.025, 19.731], [7.158, 4.656, 19.888], [0.888, 6.306, 21.558], [3.421, 2.8, 21.753], [6.183, 4.558, 23.51], [1.18, 2.746, 19.359], [3.743, 1.049, 23.566], [8.668, 9.829, 19.13], [10.547, 3.656, 17.879], [7.772, 0.375, 15.464], [7.058, 9.753, 17.805], [7.556, 1.054, 22.043], [9.586, 9.785, 17.342], [8.667, 6.304, 21.757], [6.182, 8.048, 23.506], [6.359, 6.523, 19.323], [7.553, 4.554, 22.038], [3.451, 7.814, 18.278], [4.889, 2.801, 23.142], [5.198, 3.801, 18.278], [6.143, 2.808, 21.559], [7.627, 2.69, 17.84], [0.932, 8.054, 23.52], [6.143, 9.797, 21.553], [2.304, 4.551, 22.037], [2.305, 1.05, 22.039], [1.014, 1.043, 15.703], [3.716, 6.515, 13.427], [10.258, 6.492, 16.837], [3.853, 8.905, 12.457], [4.855, 4.163, 15.665], [7.474, 8.519, 11.079], [8.792, 8.099, 16.098], [7.029, 4.576, 16.725], [0.427, 6.299, 19.221], [9.269, 4.728, 13.071], [2.067, 9.328, 17.754], [6.11, 7.929, 12.887], [6.643, 2.801, 14.328], [9.393, 1.586, 16.823], [9.25, 7.221, 13.509], [2.303, 6.185, 17.764], [6.603, 8.244, 15.124], [2.722, 4.416, 13.643], [3.122, 0.771, 17.037], [9.703, 1.367, 13.817]]}, "notes_on_the_results": {"known_limit": "Where our DFT code holds a lanthanide's 4f shell in the core, it uses pslibrary's PAW files with an added f projector. That projector was set by agreement with VASP, so a repeat in VASP isn't wholly independent. "}, "run_times": ["melt and quench of 2 cells with the learned potential PET-MAD, 64 runs (164 atoms): 1,977 to 4,476 s each on 4 vCPUs (AMD EPYC, Intel Xeon).", "r²SCAN relaxation in our DFT code, 128 runs (164 atoms): 141 to 1,120 s each on 16 vCPUs (AMD EPYC, Intel Xeon).", "HSE06 single point in our DFT code, 4 runs (164 atoms): 504 to 854 s each on 16 vCPUs (AMD EPYC, Intel Xeon)."]}